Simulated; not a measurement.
{"formula": "C16H14N4O6", "space_group": "P2_1/c", "property": "point defect", "of": {"defect": "O vacancy", "site": ["O", "4e", 0.0064, 0.2535, 0.172]}, "method": {"name": "DD-RSH-CAM supercell at one k-point, with the atoms held where r²SCAN+rVV10 left them after a search in PBEsol, and corrected for its size", "program": "VASP 6.6.1, with our DFT code for the band gap and the permittivities, and pydefect 0.10.1 for the correction", "known_error": "Seven anion vacancies' levels were 0.2 eV from measured ones on average."}, "notes": ["Charges from +2 to −2 were calculated, in a supercell of 160 atoms whose images lie 10.7 Å apart. There, at one mean-value k-point, away from Γ, VASP relaxed 15 defect structures with PBEsol, and then, with r²SCAN+rVV10, the best at each charge that the defect held. A relaxation stops, often at its first step in the second functional, once it is predicted to gain under 4 meV more in the first or 8 meV in the second, and that gain is counted. One that runs out of steps may have up to 50 meV left. The size correction (after Kumagai and Oba) uses a static permittivity of 4.0 to 6.3 by axis. Of three sites it is on the one that is lowest at a charge of 0, by 1.09 and 1.21 eV in PBEsol. Its other charges were started only there, and on another site its levels may differ.", "Only the nearest neighbours are listed, so longer bonds may be left out.", "In our tests on nine oxides of Zn, Cd or main-group metals, DD-RSH-CAM's gap was always wider than the measured one, by 0.7 eV on average. So this gap may be too wide, and levels may lie nearer one edge or both than is given."], "caution": "Some of these results are doubtful; see the notes after them.", "structure": {"cell": {"a": 13.279, "b": 5.354, "c": 10.895, "beta": 110.24}, "sites": [["C", "4e", 0.0016, 0.114, 0.0776], ["C", "4e", 0.0761, 0.064, 0.0072], ["C", "4e", 0.2057, 0.6133, 0.2076], ["C", "4e", 0.2301, 0.5391, 0.8464], ["C", "4e", 0.3065, 0.6453, 0.1997], ["C", "4e", 0.3325, -0.0003, 0.3435], ["C", "4e", 0.3706, 0.6615, 0.7691], ["C", "4e", 0.4042, 0.2065, 0.4159], ["H", "4e", 0.0932, 0.7458, 0.291], ["H", "4e", 0.1516, 0.0361, 0.6594], ["H", "4e", 0.192, 0.0773, 0.3993], ["H", "4e", 0.2936, 0.1447, 0.9926], ["H", "4e", 0.3353, 0.5176, 0.1422], ["H", "4e", 0.4184, -0.0058, 0.0321], ["H", "4e", 0.4506, 0.634, 0.7665], ["O", "4e", 0.0064, 0.2535, 0.172], ["O", "4e", 0.1674, 0.1425, 0.0192], ["O", "4e", 0.4932, 0.2303, 0.4037], ["N", "4e", 0.171, 0.7299, 0.7801], ["N", "4e", 0.3699, 0.1432, 0.9908]], "relaxed_in": "r²SCAN+rVV10", "starting_structure": "a measured one from the Crystallography Open Database"}, "values": {"host_band_gap_eV": 4.34, "stable_charges": [0], "transition_levels": []}, "ground_state": {"method": "r²SCAN+rVV10", "program": "our DFT code", "energy_above_hull_meV_per_atom": 229, "magnetic_order": "none"}, "notes_on_the_results": {"notes": ["VASP then ran DD-RSH-CAM on one of the defect's structures and on the perfect cell, with the atoms held. Those are the states that were stable in r²SCAN or might become so, and the hybrid hasn't tested any other charge. The valence-band top is the perfect cell's highest level, moved by r²SCAN's step from its k-point to the true top, and the gap of 4.3 eV is DD-RSH-CAM's by our DFT code. DD-RSH-CAM's share of exact exchange falls from 100% at short range to 33% at long range, which is the inverse of the crystal's electronic permittivity, and is half way between at 0.4 Å.", "The defect is neutral at every Fermi level, with no level found in the gap. No positive state was found to be stable in the gap. No negative state was found to be stable in the gap.", "Counting from the valence-band top, the study from r²SCAN+rVV10's energies, in HSE06's gap of 2.6 eV, has no level in the gap.", "At a charge of 0, one H atom nearby moves 1.3 Å, into the empty site, and then has 1 C at 1.09 Å.", "At a charge of 0, DD-RSH-CAM leaves a force of 1.1 eV/Å, net of any in the perfect cell, on an atom, so that state might gain up to some tenths of an eV by relaxing.", "The remaining notes are on the crystal's structure and ground state.", "Its volume ends 5% smaller than in the measured structure from which it began. The calculation leaves out thermal and zero-point expansion.", "In our tests on crystals of molecules, so narrow a gap in r²SCAN+rVV10 was typically 25 to 40% narrower than HSE06's, which may itself be too narrow."]}, "run_times": {"this_property": ["Our DFT code, r²SCAN DFPT permittivity and Born charges with their ground state (80 atoms, 30 k-points, further k-points of its own for the field's response): 2.1 min on 16 vCPUs (Intel Xeon).", "Our DFT code, RPA@r²SCAN dielectric matrix at one q-point with its ground state (80 atoms, 2 k-points, 3,032 empty bands, 100 eV screening cutoff): 3.7 min on 16 vCPUs (AMD EPYC).", "Our DFT code, DD-RSH-CAM single point (80 atoms, 18 k-points): 4.8 min on 32 vCPUs (Intel Xeon).", "Our DFT code, DD-RSH-CAM's screened stand-in single point with band energies (80 atoms, 18 k-points, bands at 3 k-points): 4.5 min on 32 vCPUs (AMD EPYC).", "Our DFT code, r²SCAN single point, 2 runs (80 atoms): 7 s (18 k-points) and 14 s (60 k-points) on 16 vCPUs (AMD EPYC).", "Our DFT code, r²SCAN single point with band energies, 4 runs (80 atoms): from 8 s (18 k-points, bands at 8 k-points) to 24 s (18 k-points, bands at 46 k-points) on 16 vCPUs (AMD EPYC), summing to 59 s.", "Our DFT code, HSE06 single point with band energies (80 atoms, 18 k-points, bands at 3 k-points): 4.7 min on 32 vCPUs (Intel Xeon).", "Our DFT code, r²SCAN DFPT Γ-point phonons, permittivity and Born charges with their ground state (80 atoms, 30 k-points, further k-points of its own for the field's response): 3.8 min on 16 vCPUs (AMD EPYC).", "pydefect, finite-size charge corrections, 11 runs: 2 to 3 s each on 4 vCPUs (AMD EPYC), summing to 31 s.", "Its runs, timed or not, include those on the perfect crystal, and the semilocal search for the defect's structures."]}}